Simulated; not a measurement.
{"formula": "RuGa2", "space_group": "Fddd", "property": "lattice thermal conductivity", "of": {"temperature_K": 600}, "method": {"name": "the phonons' Boltzmann equation with three-phonon, four-phonon and isotope scattering, and wave-like tunnelling between branches, on forces from r²SCAN", "program": "The DFT code, phono3py 4.13 and FourPhonon 1.3, with our own scripts for the force constants", "known_error": "In our test of r²SCAN near 300 K on 44 crystals that are bonded in three dimensions, it lay typically 13% above single crystals' measured values and 50% above polycrystals', and one in ten was off by a factor of 2."}, "notes": ["The conductivity is a mean over directions, for the perfect lattice as it is at 0 K, whether or not that survives to this temperature.", "The force constants were fitted to the forces in 156 randomly displaced supercells, without the long-range forces of Born charges, for which the crystal's gap in r²SCAN is too narrow.", "The strongest bonds set the cubic forces' share, which says little of a loosely held atom.", "The carriers' medians are weighted by the heat that each mode carries, and that of the free path needn't be the product of the other two. These medians follow whichever modes still carry the heat, so more scattering can raise them.", "Branches are counted from the lowest at each wavevector.", "The phonons' mesh has 2,156 wavevectors, and a listed mode's share of the heat is that of all its equivalent wavevectors together. The modes nearest Γ also stand for the longer waves that the mesh misses, so their shares, and those of the lowest frequencies, depend on the mesh.", "Tunnelling between branches is in the conductivity, and is left out of the shares of the heat and of the medians.", "The grains' walls are taken to scatter every phonon. The values by axis within one grain have the bulk crystal's tunnelling.", "Wavevectors q are in the reciprocal axes of the conventional cell.", "The remaining notes are on the crystal's structure and ground state.", "In an intermetallic compound, boride, carbide or silicide of a transition metal, the gap in r²SCAN can be too wide as well as too narrow."], "structure": {"origin_choice": 2, "cell": {"a": 4.726, "b": 8.186, "c": 8.682}, "sites": [["Ru", "8a", 0.125, 0.125, 0.125], ["Ga", "16f", 0.125, 0.4556, 0.125]], "relaxed_in": "r²SCAN", "starting_structure": "a calculated one from the Materials Project"}, "values": {"conductivity_W_per_m_K": 3.7, "conductivity_by_axis_W_per_m_K": {"a": 3.1, "b": 2.9, "c": 5.2}, "isotopically_pure_conductivity_W_per_m_K": 3.8, "conductivity_in_100_nm_grains_W_per_m_K": 3.0, "conductivity_by_axis_within_one_100_nm_grain_W_per_m_K": {"a": 2.6, "b": 2.2, "c": 4.1}, "frequency_below_which_heat_is_carried_in_100_nm_grains_cm-1": {"50%": 105, "90%": 204}, "percent_of_heat_by_the_lowest_three_branches_in_100_nm_grains": 54, "lattice_thermal_diffusivity_mm2_per_s": 1.3, "isochoric_heat_capacity_MJ_per_m3_K": 2.91, "heat_carriers": {"median_free_path_nm": 9.3, "median_speed_km_per_s": 2.7, "median_lifetime_ps": 2.9, "percent_of_heat_capacity_that_carries_half_the_heat": 1.5}, "frequency_below_which_heat_is_carried_cm-1": {"50%": 82, "90%": 197}, "percent_of_heat_by_frequency_cm-1": {"0 to 25": 10, "25 to 50": 21, "50 to 75": 14, "75 to 100": 13, "100 to 125": 8, "125 to 150": 7, "150 to 175": 9, "175 to 200": 9, "200 to 225": 5, "over 225": 4}, "percent_of_heat_by_branch": {"1": 22, "2": 17, "3": 24, "4": 6, "5": 3, "6": 4, "7 to 18": 25}, "modes_that_carry_the_most_heat": [{"branch": 1, "at": "q = (0, 1/7, 0)", "equivalent_wavevectors": 2, "frequency_cm-1": 16, "speed_km_per_s": 2.7, "lifetime_ps": 170, "percent_of_heat": 3.1}, {"branch": 1, "at": "q = (0, 0, 1/7)", "equivalent_wavevectors": 2, "frequency_cm-1": 15, "speed_km_per_s": 2.8, "lifetime_ps": 170, "percent_of_heat": 3.0}, {"branch": 3, "at": "q = (0, 1/7, 1/7)", "equivalent_wavevectors": 4, "frequency_cm-1": 44, "speed_km_per_s": 5.6, "lifetime_ps": 22, "percent_of_heat": 2.8}, {"branch": 3, "at": "q = (0, 0, 1/7)", "equivalent_wavevectors": 2, "frequency_cm-1": 35, "speed_km_per_s": 6.3, "lifetime_ps": 28, "percent_of_heat": 2.5}, {"branch": 3, "at": "q = (1/11, 1/7, 1/7)", "equivalent_wavevectors": 8, "frequency_cm-1": 57, "speed_km_per_s": 5.5, "lifetime_ps": 7.5, "percent_of_heat": 1.7}, {"branch": 3, "at": "q = (1/11, 0, 1/7)", "equivalent_wavevectors": 4, "frequency_cm-1": 51, "speed_km_per_s": 5.8, "lifetime_ps": 9.8, "percent_of_heat": 1.5}, {"branch": 1, "at": "q = (1/11, 1/7, 0)", "equivalent_wavevectors": 4, "frequency_cm-1": 28, "speed_km_per_s": 3.3, "lifetime_ps": 28, "percent_of_heat": 1.3}, {"branch": 2, "at": "q = (0, 0, 1/7)", "equivalent_wavevectors": 2, "frequency_cm-1": 20, "speed_km_per_s": 3.5, "lifetime_ps": 46, "percent_of_heat": 1.3}], "heat_capacity_weighted_anharmonic_linewidth_percent_of_frequency": 2.5, "cubic_forces_at_classical_thermal_displacements_percent_of_harmonic": 20, "four_phonon_percent_of_heat_carrying_phonons_scattering": 14, "tunnelling_percent_of_conductivity": 9}, "measured": ["The measured thermal conductivity of the lattice is about 7 W/(m K), at 95% of full density, at room temperature, by the laser flash method, on a polycrystal (Takagiwa et al., Materials Transactions, 2010).", "Defects scatter too, so a real sample's value tends to lie below a perfect crystal's."], "ground_state": {"method": "r²SCAN", "program": "dft", "energy_above_hull_meV_per_atom": 0, "magnetic_order": "none"}, "notes_on_the_results": {"notes": ["The conductivity would be 17% higher without four-phonon scattering, and unchanged in the relaxation-time approximation.", "Our own correction for the longest sound waves, which phono3py's mesh samples poorly, gives 9% of the conductivity.", "Tunnelling isn't calculated again for the mean values without four-phonon scattering, with one isotope of each element and in grains, but is held at 0.34 W/(m K).", "By the fitted force constants, the lowest optical mode at Γ is 80 cm⁻¹, with 76% of its kinetic energy on Ga and 24% on Ru; and the lowest mode of the waves that double the cell, at the zone-boundary point q = (0, 0, 1), is 84 cm⁻¹, with 84% of its kinetic energy on Ga and 16% on Ru.", "A separate calculation of its harmonic spectrum, by frozen waves, found no imaginary mode at its own wavevectors."]}, "run_times": {"this_property": ["Drawing of randomly displaced supercells: 1 s on 4 vCPUs (Intel Xeon).", "r²SCAN single point, 146 runs: from 9 s (18 atoms, 72 k-points) to 52 s (30 atoms, 72 k-points) on 16 vCPUs (AMD EPYC), summing to 46 min.", "r²SCAN single point, 14 runs (18 atoms): from 24 s (48 k-points) to 32 s (60 k-points) on 4 vCPUs (AMD EPYC), summing to 6.2 min.", "phono3py and FourPhonon, phonon Boltzmann transport with three-phonon scattering and randomly sampled four-phonon processes, after a fit of force constants to given forces (6 atoms, 2,156 three-phonon q-points): 5.7 min on 16 vCPUs (Intel Xeon).", "Together these used 14 vCPU-hours."]}}